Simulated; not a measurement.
{"formula": "SrEuPBr", "space_group": "R3m", "property": "band gap", "method": {"name": "HSE06, without phonons or spin–orbit coupling", "program": "our DFT code", "known_error": "In our tests on three rock-salt chalcogenides of divalent europium, HSE06's gap was 1 to 1.5 eV narrower than the measured one, and we have no test on its other compounds."}, "notes": ["The least direct gap is taken within one spin.", "With divalent europium this gap depends on the code: VASP's is usually about 0.3 eV narrower than our DFT code's.", "HSE06 with spin–orbit coupling isn't set up here for magnets.", "Coordinates of k are in the reciprocal axes of the conventional cell.", "The remaining notes are on the crystal's structure and ground state.", "r²SCAN can make the volume of a compound of divalent Eu 5% too small."], "caution": "The crystal's structure or ground state is in some doubt; see the notes after the results.", "structure": {"cell": {"a": 4.369, "c": 21.711}, "sites": [["Sr", "3a", 0, 0, 0], ["Eu", "3a", 0, 0, 0.4756], ["P", "3a", 0, 0, 0.7407], ["Br", "3a", 0, 0, 0.2373]], "relaxed_in": "r²SCAN+rVV10", "starting_structure": "a calculated one from the Open Quantum Materials Database"}, "values": {"band_gap_eV": 1.25, "gap_type": "indirect", "valence_top_at": "Γ", "conduction_bottom_at": "zone-boundary point k = (0, 0.5, 1)", "least_direct_gap_eV": 1.37, "least_direct_gap_at": "zone-boundary point k = (0, 0.5, 1)", "band_gap_with_spin_orbit_eV": null}, "ground_state": {"method": "r²SCAN+rVV10", "program": "our DFT code", "energy_above_hull_meV_per_atom": 9, "band_gap_eV": 0.0, "magnetic_order": "ferromagnetic", "kind_of_order_is_decided_in_this_method": false}, "notes_on_the_results": {"notes": ["Both edges belong to the majority spin.", "The structure was relaxed as a metal's, since r²SCAN+rVV10 leaves it no gap.", "The remaining notes are on the crystal's structure and ground state.", "The magnetic order is undecided, since the lowest states are too close to rank with confidence.", "r²SCAN puts europium's filled 4f states too high, which often closes a gap, and then makes its magnetic order unreliable. In that functional the crystal's electrons nearly fill whole bands, so the real one may well be a semiconductor.", "r²SCAN+rVV10 can choose the wrong magnetic order in a metal."]}, "run_times": {"this_property": ["Our DFT code, HSE06 single point with band energies (4 atoms, 108 k-points, bands at 2 k-points, spin-polarised): 29 s on 16 vCPUs (Intel Xeon)."]}}